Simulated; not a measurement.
{"formula": "Ir6Zn5Sn", "space_group": "Immm", "property": "relaxed structure and formation energy", "method": {"name": "r²SCAN", "program": "our DFT code", "known_error": "On alloys and other crystals with few anions or none in our tests, it missed measured formation enthalpies by 0.05 eV per atom and volumes by 1.5% on average. Its competing phases and elements may have used any of our builds. Put on one zero, their energies agreed within 0.13 meV per atom in nine of ten, but about one magnetic run in fifty ended in another state."}, "notes": ["A learned potential took the relaxation's first steps, and DFT finished it. No distortion of lower symmetry was looked for, except any that an order of spins or orbitals brings, so the crystal may be unstable against one.", "The values with spin–orbit coupling rest on a further run, with no atom moved. All the others leave it out. In our tests on six compounds, our DFT code and VASP differed by 0.01 eV per atom on average in the coupling's effect on the formation energy.", "The hull is built from a list of measured and predicted phases of these elements, in the same method. Most of those were relaxed by a learned potential and then loosely by DFT, which in a few left the potential's cell as it was.", "In our tests the cohesive energies of 22 transition metals missed by 0.4 eV per atom on average, and a compound carries its elements' errors in proportion.", "The states at the Fermi level are averaged over about 0.1 eV.", "A label such as Ir1 counts that element's sites, in the structure's order.", "The formation energy is relative to fcc Ir, hcp Zn and grey Sn.", "Our list of phases has no other structure of this formula, so none was compared.", "r²SCAN puts grey tin, the reference for Sn, about 0.1 eV per atom too far below white tin, the metal (against the real difference in Mehl et al., arXiv:2010.07168). So a metal's formation energy can be about 0.1 eV too high for each Sn atom, as our fit to measured intermetallics also finds, with a wide scatter. That changes its energy above the hull only where elemental Sn is a competing phase."], "structure": {"cell": {"a": 4.304, "b": 6.084, "c": 12.899}, "sites": [["Ir", "4g", 0, 0.2407, 0], ["Ir", "8l", 0, 0.2546, 0.3309], ["Zn", "2b", 0, 0.5, 0.5], ["Zn", "4i", 0, 0, 0.1682], ["Zn", "4j", 0.5, 0, 0.3329], ["Sn", "2c", 0.5, 0.5, 0]], "relaxed_in": "r²SCAN", "before_relaxation": {"source": "a calculated one from the Alexandria database", "space_group": "Immm", "cell": {"a": 4.344, "b": 6.17, "c": 13.024}, "sites": [["Ir", "4g", 0, 0.2408, 0], ["Ir", "8l", 0, 0.2544, 0.3309], ["Zn", "2b", 0, 0.5, 0.5], ["Zn", "4i", 0, 0, 0.1681], ["Zn", "4j", 0.5, 0, 0.333], ["Sn", "2c", 0.5, 0.5, 0]]}}, "values": {"formation_energy_eV_per_atom": -0.213, "energy_above_hull_meV_per_atom": 29, "cohesive_energy_eV_per_atom": 4.66, "band_gap_eV": 0.0, "states_at_fermi_level_per_eV_per_atom": 0.28, "unenhanced_sommerfeld_coefficient_mJ_per_K2_per_mol_of_atoms": 0.67, "density_g_per_cm3": 15.72, "volume_Å3_per_atom": 14.07, "magnetic_order": "none", "formation_energy_with_spin_orbit_eV_per_atom": -0.186, "band_gap_with_spin_orbit_eV": 0.0, "states_at_fermi_level_with_spin_orbit_per_eV_per_atom": 0.35, "dimensions_of_bonding": 3, "is_polar": false, "nearest_neighbours_Å": {"Ir–Zn": 2.59, "Ir–Sn": 2.67}, "neighbours": {"Ir1": "6 Zn (2 at 2.60, 2 at 2.62 and 2 at 2.67 Å), 2 Sn at 2.67 Å and 6 Ir (1 at 2.93, 4 at 3.06 and 1 at 3.16 Å)", "Ir2": "7 Zn at 2.59 to 2.65 Å, 1 Sn at 2.68 Å and 6 Ir at 2.99 to 3.10 Å", "Zn1": "8 Ir (4 at 2.60 and 4 at 2.64 Å), 2 Sn at 3.04 Å and 4 Zn at 3.06 Å", "Zn2": "8 Ir (2 at 2.61 and 6 at 2.62 Å) and 6 Zn (2 at 3.02, 2 at 3.04 and 2 at 3.06 Å)", "Zn3": "8 Ir (2 at 2.59, 4 at 2.65 and 2 at 2.67 Å), 4 Zn (2 at 3.02 and 2 at 3.04 Å) and 2 Sn at 3.05 Å", "Sn": "8 Ir (4 at 2.67 and 4 at 2.68 Å) and 6 Zn (2 at 3.04 and 4 at 3.05 Å)"}, "lowest_mixture_of_other_formulas": [{"formula": "IrZn", "space_group": "C2/m", "share_of_atoms": 0.833, "formation_energy_eV_per_atom": -0.24, "structure_is_from": "OQMD"}, {"formula": "IrSn", "space_group": "P6_3/mmc", "share_of_atoms": 0.167, "formation_energy_eV_per_atom": -0.253, "structure_is_from": "the Materials Project"}], "energy_above_that_mixture_meV_per_atom": 29}, "notes_on_the_results": {"notes": ["No lower state came from starting with parallel spins."]}, "run_times": {"relaxation_and_ground_state": ["The learned potential PET-MAD, first guess at the structure, which DFT may not use (12 atoms): 13 s on 4 vCPUs (AMD EPYC).", "Our DFT code, r²SCAN single point, 4 runs (12 atoms): from 12 s (192 k-points, light settings) to 53 s (192 k-points, spin-polarised, light settings) on 4 vCPUs, summing to 2.4 min.", "Our DFT code, r²SCAN single point (12 atoms, 540 k-points): 10 s on 16 vCPUs (AMD EPYC).", "Our DFT code, r²SCAN relaxation, 2 runs (12 atoms): 10 s (240 k-points, 5 steps) and 16 s (540 k-points, 4 steps) on 16 vCPUs (AMD EPYC).", "Our DFT code, r²SCAN single point with band energies (12 atoms, 243 k-points, bands at 220 k-points): 17 s on 16 vCPUs (AMD EPYC).", "Our DFT code, r²SCAN single point with density of states (12 atoms, 135 k-points, 1,080-point k-mesh for the density of states): 12 s on 16 vCPUs (AMD EPYC).", "Our DFT code, r²SCAN+SOC single point with density of states (12 atoms, 135 k-points, 1,080-point k-mesh for the density of states): 34 s on 16 vCPUs (AMD EPYC).", "Together these used 37 vCPU-minutes."]}}